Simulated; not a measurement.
{"material": "amorphous Sb₅₄Se₄₆", "nominal_atomic_percent": {"Sb": 54.0, "Se": 46.0}, "how_its_cells_were_made": "A learned potential (a NEP) cooled 6 melts of about 100 atoms (starting temperature 1200 K) at 0.7 K/ps, under 0.3 GPa, and another, PET-MAD, annealed them. VASP, in r²SCAN+rVV10 without spin, then relaxed each glass's atoms and volume at 0 K. The melts were cooled under a load, which was chosen to bring six trial glasses near their measured densities. So fast a quench leaves more disorder than a real glass has, and the composition may really crystallise or unmix.", "cell": "Number 2 of 6. One cell's values scatter about the glass's.", "atoms_in_the_cell": {"Sb": 54, "Se": 46}, "structure": {"method": "A learned potential's quench, last relaxed in r²SCAN+rVV10 by our DFT code.", "cubic_cell_side_angstrom": 14.6, "positions_angstrom": {"Sb": [[4.42, 14.35, 14.32], [8.26, 4.83, 12.46], [10.5, 14.0, 11.44], [4.75, 8.2, 12.01], [2.39, 4.32, 6.93], [8.61, 1.07, 4.88], [11.23, 6.94, 11.32], [8.83, 1.19, 13.21], [1.06, 12.35, 7.51], [14.42, 3.29, 13.69], [14.26, 1.7, 7.45], [9.25, 11.99, 3.28], [3.85, 9.58, 9.65], [14.46, 14.46, 0.87], [11.21, 12.9, 7.36], [13.17, 8.43, 12.86], [3.27, 14.6, 3.3], [5.39, 2.19, 8.52], [4.79, 2.02, 12.57], [0.02, 0.33, 10.95], [7.97, 10.42, 7.87], [10.83, 9.28, 9.7], [8.11, 4.29, 6.99], [4.58, 8.91, 6.9], [12.72, 10.6, 1.25], [11.1, 2.97, 1.98], [3.19, 4.4, 4.1], [0.51, 7.63, 10.79], [12.5, 10.91, 11.54], [3.1, 1.89, 10.31], [6.61, 5.95, 3.69], [6.35, 10.08, 1.55], [6.04, 14.36, 5.86], [8.13, 14.53, 2.28], [9.26, 8.13, 2.82], [4.73, 12.21, 10.63], [12.94, 11.79, 5.3], [3.59, 1.24, 6.42], [5.13, 5.46, 11.24], [11.4, 1.15, 6.74], [2.44, 4.71, 10.45], [14.37, 7.23, 2.18], [11.95, 12.97, 2.87], [12.61, 5.73, 3.94], [8.56, 9.97, 11.35], [0.4, 1.92, 2.96], [2.84, 11.11, 13.98], [1.05, 8.02, 5.59], [5.83, 11.02, 13.07], [13.47, 8.92, 7.3], [10.98, 4.03, 9.22], [11.33, 7.44, 5.97], [3.53, 7.59, 1.3], [4.74, 4.51, 14.06]], "Se": [[2.32, 6.88, 7.54], [3.58, 10.0, 2.1], [11.85, 6.84, 1.64], [4.67, 1.46, 1.63], [6.97, 9.05, 3.92], [1.21, 9.87, 9.7], [5.58, 3.52, 4.36], [3.03, 13.92, 8.14], [4.12, 6.88, 4.04], [6.8, 13.37, 13.93], [0.41, 4.05, 1.51], [0.31, 13.56, 5.33], [5.13, 12.89, 3.87], [9.04, 3.45, 3.35], [7.7, 6.63, 5.94], [2.4, 12.61, 11.73], [5.71, 11.27, 6.93], [12.55, 1.85, 3.85], [10.76, 9.49, 4.45], [2.44, 8.53, 13.27], [5.24, 4.69, 8.0], [9.33, 7.16, 13.14], [1.36, 1.19, 13.7], [14.3, 11.71, 14.13], [10.45, 11.81, 13.01], [10.1, 1.55, 8.98], [14.49, 9.69, 2.98], [6.04, 7.65, 0.54], [6.96, 2.0, 11.28], [10.84, 4.22, 6.6], [13.97, 2.68, 9.89], [8.71, 5.36, 9.27], [10.37, 3.28, 12.66], [7.22, 4.08, 0.15], [12.61, 0.36, 12.63], [9.11, 9.84, 0.92], [1.86, 13.02, 1.75], [13.55, 6.79, 8.85], [10.38, 0.55, 1.01], [8.04, 12.12, 9.86], [14.47, 3.99, 6.15], [8.97, 12.88, 5.85], [2.63, 10.12, 5.71], [6.93, 8.61, 9.55], [13.68, 13.37, 9.0], [1.71, 4.92, 12.98]]}}, "density": {"method": "The volume that VASP's r²SCAN+rVV10 gave after the learned potential's quench.", "known_error": "It was about 4% under the measured density in 32 chalcogenide glasses and films.", "g_per_cm3": 5.45}, "thermal_conductivity": {"method": "Calculated by the harmonic theory of Allen and Feldman, in r²SCAN+rVV10 without spin, by our plane-wave PAW DFT code. That relaxed the cell's atoms again at its volume, to 0.003 eV/Å, and found its force constants by perturbation theory, at 300 eV and Γ. They were interpolated to 4×4×4 wavevectors, with the long-ranged forces of the Born charges. A mode's diffusivity sums its couplings to the others by the heat flux, and we gave that sum's delta function a Gaussian's standard deviation of 0.31 meV, which is four spacings of the lower half of the modes. The modes have Bose–Einstein statistics, and the structure is frozen at every temperature. Anharmonicity, the long free paths of sound waves, any electrons' heat and a film's interfaces are left out.", "known_error": "It usually reads low, and it failed its check on changes. For about 35 chalcogenide glasses and films at room temperature, it gave a median of about 0.75 of the measured value, and 0.6 to 1.15 for eight in ten. Most bulk selenides read about 0.7, as did Ge₂Sb₂Te₅, the best-measured film, while one laboratory's films and two Te-rich glasses mostly read high. It followed the changes among bulk Ge–Ga–Se glasses, but among like tellurides it did worse than assuming none. Other temperatures are unchecked, and many such glasses soften or crystallise below 600 K.", "cautions": ["Some of these results are doubtful; see the notes after them."], "at_300_k_w_per_m_k": 0.177, "along_x_y_and_z_at_300_k_w_per_m_k": [0.209, 0.152, 0.169], "by_temperature_w_per_m_k": {"100 K": 0.162, "150 K": 0.171, "200 K": 0.174, "250 K": 0.176, "300 K": 0.177, "400 K": 0.178, "500 K": 0.178, "600 K": 0.178}, "notes_on_the_results": {"cautions": ["In this cell, some interpolated modes away from Γ are imaginary, and are left out.", "In this cell, halving or doubling the Gaussian changes the value at 100 K by 11%."]}}, "dielectric_response": {"method": "Perturbation theory in r²SCAN+rVV10 by our DFT code, on one shifted k-point, with the ions' part from the harmonic modes at Γ. One soft mode can dominate that part in a cell.", "known_error": "These weren't checked against measurements, and defect levels in a quenched cell's gap can inflate them. In 99 chalcogenide cells the electronic constant was a median 6% above that of a method in VASP, and the static one 9%. In this cell, the program warned that the k-points may be too few for this response.", "electronic_dielectric_constant": 15.4, "static_dielectric_constant": 41.1, "mean_born_charges_e": {"Sb": 2.03, "Se": -2.38}}, "run_times": ["r²SCAN+rVV10 relaxation, perturbation theory with a field and Allen–Feldman sums in our DFT code (100 atoms): 1,144 s on 16 vCPUs (AMD EPYC)."]}